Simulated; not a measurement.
{"formula": "ErFeO3", "space_group": "Pnma", "property": "the electronic and static permittivities, Born charges and optical vibrations at Γ", "method": {"name": "the dielectric response, starting from the crystal as relaxed in PBEsol", "program": "our DFT code", "run_in": "PBEsol", "as_run": ["Our DFT code calculated the response to a field and the vibrations at Γ by perturbation theory in PBEsol, for the relaxed crystal, in its magnetic order. The k-mesh may be coarse for the vibrations. It wasn't refined further, since a small error in their forces would change the static permittivity by under 4%."], "by_quantity": ["birefringence: PBEsol, of the electrons alone, at long wavelengths; in size", "refractive index: PBEsol, of the electrons alone, at long wavelengths"], "in_general": "Perturbation theory gives the electronic permittivity and, except in most magnets, the Born charges. Where it can't take the ground state's functional, another stands in. Harmonic vibrations give the ions' part. Against measurements, r²SCAN's electronic permittivity was typically 5% off (HSE06's 2%), at worst 31% high or 66% low, and the top frequency 3%. Across 120 crystals, r²SCAN's static permittivity was typically 4% off below 20, and 21% above. Our DFT code gives the electrons' response and force constants. A repeat uses VASP. Our own scripts take slopes where runs give only forces or Berry phases, impose symmetry and sum rules, find the modes, and apply Gonze and Lee's formulas.", "caveats": ["In our tests r²SCAN's ε∞ was 7% above measurement in GaAs, but 29% in Cu₂O, whose band edge has d states.", "Our PAW files hold the 4f electrons of Er in the core, as those of a trivalent ion, so its 4f moments and levels are left out unless a method treats that shell by name."]}, "caution": "Some of these results are doubtful; see the notes after them.", "structure": {"cell": {"a": 5.58, "b": 7.47, "c": 5.158}, "sites": [["Er", "4c", 0.077, 0.25, 0.4768], ["Fe", "4a", 0, 0, 0], ["O", "4c", 0.4578, 0.25, 0.6183], ["O", "8d", 0.192, 0.5596, 0.6895]], "relaxed_in": "PBEsol", "starting_structure": "a measured one from the Crystallography Open Database"}, "values": {"electronic_permittivity": 16.1, "static_permittivity": 57.3, "refractive_index": 4.013, "birefringence": 0.383, "lowest_optical_vibration_at_Γ_in_cm⁻¹": 64, "highest_vibration_at_Γ_without_the_longitudinal_shift_in_cm⁻¹": 560, "highest_vibration_at_Γ_with_the_longitudinal_shift_in_cm⁻¹": 560}, "notes_on_the_results": {"notes": ["Our DFT code calculated the response to a field and the vibrations at Γ by perturbation theory in PBEsol, for the relaxed crystal, in its magnetic order. The k-mesh may be coarse for the vibrations. It wasn't refined further, since a small error in their forces would change the static permittivity by under 4%.", "Electronic permittivity ε∞, with the ions held: 17.04 along a, 17.15 along b and 14.12 along c, with a mean of 16.10. Well below the gap and above the vibrations, the mean gives a refractive index of 4.013, and the birefringence is 0.383. In PBEsol, whose gaps are usually too narrow, the least direct gap is only 0.33 eV, so the index and the figures that follow from it may be too large. In our tests r²SCAN's ε∞ was 7% above measurement in GaAs, but 29% in Cu₂O, whose band edge has d states.", "Born charges in e, as means over directions: Er +3.85 (principal values +3.57, +3.68 and +4.30), Fe +5.47 (principal values +4.94, +5.53 and +5.96), O1 −3.12 (principal values −4.12, −3.01 and −2.23), O2 −3.10 (principal values −4.18, −2.63 and −2.50).", "Static permittivity, with the ions free and the cell held: 61.0 along a, 64.7 along b and 46.2 along c, with a mean of 57.3. Of the 41.2 that the ions add to the mean, 5.87 comes from the vibration at 202 cm⁻¹ (kinetic energy 61% Fe and 35% O), 5.86 from that at 218 cm⁻¹ (66% O, 21% Fe and 13% Er) and 5.14 from that at 148 cm⁻¹ (63% Fe and 37% O). The lowest vibration that adds 0.1 or more is at 85 cm⁻¹ (77% Er and 20% Fe), and adds 0.20. The polar vibrations' mean frequency, weighted by what each adds and taken over inverse squares, is 190 cm⁻¹.", "Optical vibrations at Γ, without the longitudinal shift, run from 64 to 560 cm⁻¹, and number 57. The lowest one's kinetic energy is 75% Er and 15% O, and the highest one's 100% O. With the field that a long polar wave brings, the highest frequency in any direction is 560 cm⁻¹."], "on_the_method": {"caveats": ["In PBEsol, whose gaps are usually too narrow, the least direct gap is only 0.33 eV, so the index and the figures that follow from it may be too large."]}}, "run_times": {"this_calculation": ["Our DFT code, PBEsol DFPT Γ-point phonons, permittivity and Born charges with their ground state (20 atoms, 200 k-points, 1,680-point k-mesh for the field's response in a reduced basis, spin-polarised): 27 min on 32 vCPUs (Intel Xeon)."]}}